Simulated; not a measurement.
{"formula": "BaTe5", "space_group": "Cmmm", "property": "optical response and colour of a metal", "method": {"name": "r²SCAN+rVV10", "program": "dft", "known_error": "In our tests on 21 metals, its reflectance near 633 nm missed the measured one by 4 percentage points in the median, but by 19 to 28 in copper, TiN and AuAl₂, and in an earlier test by 38 in VN."}, "notes": ["The spectrum is that of independent particles, without local fields or spin–orbit coupling. The free electrons' damping isn't calculated, but taken as 0.1 eV. The transitions between bands are smeared by 0.1 eV, and their lifetimes, which would smooth peaks and dips, are left out.", "A reflectance is a flat surface's at normal incidence, and the colour is that of its mirror reflection in daylight. They and ε are means over polarisations. The film is free-standing and has that mean ε, and the sunlight is AM1.5G. The sphere is far smaller than the wavelength, and a value for a range is a mean over photon energy.", "The lowest plasmon is taken as the first energy at which ε₁ rises through zero with an ε₂ under 2, or under 5 if that zero is sharp. The strongest peak of energy loss can lie far higher. Over 8 eV ε₁ often grazes zero, so the plasmon can be many eV wide, and another zero could have counted. Its energy hasn't been tested against measurement."], "structure": {"cell": {"a": 5.861, "b": 14.086, "c": 4.849}, "sites": [["Ba", "2a", 0, 0, 0], ["Te", "2c", 0.5, 0, 0.5], ["Te", "4i", 0, 0.3553, 0], ["Te", "4j", 0, 0.2228, 0.5]], "relaxed_in": "r²SCAN+rVV10", "starting_structure": "a calculated one from the Alexandria database"}, "values": {"unscreened_plasma_energy_of_free_electrons_eV": 3.77, "least_unscreened_plasma_energy_over_polarisations_eV": 2.44, "polarisation_of_plasmon_and_onset": "along c", "lowest_plasmon_eV": 13.04, "interband_onset_eV": null, "reflectance_percent": {"450 nm": 62, "550 nm": 65, "633 nm": 67, "650 nm": 67}, "permittivity_at_633_nm": {"ε1": -19, "ε2": 25}, "interband_ε2": {"0.5 eV": 33, "0.75 eV": 34, "1 eV": 32, "1.25 eV": 33, "1.5 eV": 42, "2 eV": 23, "3 eV": 6.7, "5 eV": 5.2}, "plasmonic_quality_−ε1/ε2_at_633_nm": 0.76, "colour_CIELAB": {"L*": 84, "a*": 2, "b*": 2, "C*": 3}, "sunlight_absorbed_by_an_opaque_piece_percent": 38, "daylight_through_a_10_nm_film_percent": 24, "width_of_hyperbolic_range_eV": 0.0, "absorption_of_a_small_sphere_in_water_um2_per_um3": {"400 to 700 nm": 16, "700 to 1350 nm": 4.2}, "mean_interband_ε2_from_800_to_2500_nm": 34}, "ground_state": {"method": "r²SCAN+rVV10", "program": "dft", "energy_above_hull_meV_per_atom": 112, "magnetic_order": "none"}, "notes_on_the_results": {"notes": ["The free electrons' plasma energy is 3.77 eV (3.3 along a, 2.4 along b and 5.1 along c). The plasmon is given for light polarised along c, where the crystal conducts best. That polarisation's ε₁ first rises through zero at 1.30 eV, but with an ε₂ of 51 that is too damped to count as a plasmon. The lowest zero that is sharp, or has little loss, is the plasmon at 13.04 eV.", "Up to 8 eV, the mean ε₂ of the transitions between bands has a local peak of 47 at 1.6 eV. For light polarised along c, the ε₂ of the transitions between bands is already over 1 at 0.3 eV, the lowest energy that is looked at, so no onset is given. A clear window, in which it stays under 1 just above the plasmon, is looked for only where the plasmon lies under 5 eV.", "At 633 nm, by axis, ε is −0.91 + 12i along a, −20 + 31i along b and −36 + 33i along c. Depending on the polarisation, it reflects 47% along a, 74% along b and 82% along c, a contrast of 35 points.", "The absorption of a small sphere of it in water has no strong, clear peak between 0.5 and 5 eV, but rises to 87 μm² per μm³ by 5 eV. The sphere's plasmon needs ε₁ near −3.5 and a small ε₂.", "From 2.18 eV to 6.04 eV, ε₁ is negative for one polarisation and positive for another, and that is the widest of several such stretches. But to count as hyperbolic it has to be larger in size than ε₂ in both, and no such range is 0.05 eV wide. Within that stretch it comes nearest at 4.64 eV, where ε is 1.1 + 5.6i along a, 2.6 + 4.4i along b and −4.1 + 3.7i along c."]}, "run_times": {"this_property": ["r²SCAN+rVV10 single point with independent-particle optics (6 atoms, 336 k-points, 168-point k-mesh for the optics, 105 bands, k·p interpolation between the k-points): 1.9 min on 4 vCPUs (Intel Xeon)."]}}